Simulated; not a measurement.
{"formula": "MgCrCl4", "space_group": "C2/c", "property": "electric field gradients and quadrupole couplings", "method": {"name": "r²SCAN+U+rVV10 (U = 1 eV on Cr)", "program": "dft", "known_error": "In our tests on 74 crystals, none a known magnet or with a U, 83 quadrupole couplings lay typically 10% from the measured ones, but small ones can be far off, and in four salts with nearly degenerate d orbitals Fe's Mössbauer splittings were mostly 1.6 to 3 times too large."}, "notes": ["The gradients are for atoms at rest. Vzz is the tensor's principal value of largest size. A coupling is the size of eQVzz/h, for the isotope's tabulated quadrupole moment Q (Stone, IAEA, INDC(NDS)-0833, 2021). A site's number counts its element's sites in the structure's order.", "The gradients are those of the magnetic state, whose order, uneven filling of the orbitals or slight distortion can give a site a gradient or an asymmetry that the structure's symmetry forbids. Where it makes a site's atoms differ, the largest is given. An NQR line leaves out the hyperfine field of that order, which would split it.", "The remaining notes are on the crystal's structure and ground state.", "In our tests on five chlorides and bromides, the gap in r²SCAN with a U was up to 1.5 eV too narrow.", "r²SCAN+U+rVV10 can choose the wrong magnetic order, or give one to a crystal that really has none."], "caution": "Some of these results are doubtful; see the notes after them.", "structure": {"cell": {"a": 15.53, "b": 3.685, "c": 12.487, "beta": 131.54}, "sites": [["Mg", "4e", 0, 0.4595, 0.25], ["Cr", "4a", 0, 0, 0], ["Cl", "8f", 0.1153, 0.0394, 0.9324], ["Cl", "8f", 0.1213, 0.4291, 0.189]], "relaxed_in": "r²SCAN+U+rVV10 (U = 1 eV on Cr)", "starting_structure": "a calculated one from the Alexandria database"}, "values": {"sites": {"Mg": {"Vzz_1e21_V_per_m2": -0.72, "asymmetry": 0.5, "isotope": "25Mg", "quadrupole_coupling_size_MHz": 3.45, "highest_NQR_line_MHz": 0.991}, "Cr": {"Vzz_1e21_V_per_m2": -6.61, "asymmetry": 0.25, "isotope": "53Cr", "quadrupole_coupling_size_MHz": 24.0, "highest_NQR_line_MHz": 12.1}, "Cl1": {"Vzz_1e21_V_per_m2": 3.68, "asymmetry": 0.89, "Vzz_axis": "at 18° to its shortest bond (to Cr)", "isotope": "35Cl", "quadrupole_coupling_size_MHz": 7.27, "highest_NQR_line_MHz": 4.09}, "Cl2": {"Vzz_1e21_V_per_m2": 4.87, "asymmetry": 0.51, "Vzz_axis": "at 14° to its shortest bond (to Cr)", "isotope": "35Cl", "quadrupole_coupling_size_MHz": 9.62, "highest_NQR_line_MHz": 5.01}}}, "ground_state": {"method": "r²SCAN+U+rVV10", "program": "dft", "energy_above_hull_meV_per_atom": 9, "magnetic_order": "antiferromagnetic"}, "notes_on_the_results": {"notes": ["By Löwdin's projections, Cl1's p orbital along the axis of Vzz holds 1.83 electrons, and the two across it 1.91 each on average; Cl2's p orbital along the axis of Vzz holds 1.80 electrons, and the two across it 1.90 each on average. These counts move charge from anions to cations, so they compare only between sites with like neighbours, and to about 0.03 electron. In our tests an imbalance of under 0.2 electron followed the gradient poorly.", "Where the asymmetry is near 1, Vzz's sign and axis say little.", "The remaining notes are on the crystal's structure and ground state.", "The electrons with a U may settle in several states, and this is the lowest that a search found in this cell."]}, "run_times": {"this_property": ["r²SCAN+U+rVV10 single point with electric field gradients (24 atoms, 72 k-points, spin-polarised): 65 s on 16 vCPUs (Intel Xeon).", "r²SCAN+U+rVV10 single point (24 atoms, 72 k-points, spin-polarised): 73 s on 16 vCPUs (Intel Xeon).", "Together these used 37 vCPU-minutes."]}}